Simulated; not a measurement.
{"formula": "Y4Ru3Rh", "space_group": "P4/mmm", "property": "electric field gradients and quadrupole couplings", "method": {"name": "r²SCAN", "program": "dft", "known_error": "In our tests on 74 crystals, 83 quadrupole couplings of various elements lay typically 10% from the measured ones, and within 25% four times in five, though small ones can be far off."}, "caution": "Some of these results are doubtful; see the notes after them.", "structure": {"cell": {"a": 4.804, "c": 6.788}, "sites": [["Y", "4i", 0, 0.5, 0.2484], ["Ru", "1a", 0, 0, 0], ["Ru", "1b", 0, 0, 0.5], ["Ru", "1c", 0.5, 0.5, 0], ["Rh", "1d", 0.5, 0.5, 0.5]], "relaxed_in": "r²SCAN", "starting_structure": "a guess, made by putting other elements into another crystal's structure, and relaxing or resizing it with learned potentials"}, "values": {"sites": null}, "ground_state": {"method": "r²SCAN", "program": "dft", "energy_above_hull_meV_per_atom": 20, "magnetic_order": "none"}, "notes_on_the_results": {"notes": ["The gradients are for atoms at rest. Vzz is the tensor's principal value of largest size, in 10²¹ V/m², and η its asymmetry. C_Q is the size of eQVzz/h, for ¹⁰¹Ru, which has spin 5/2 and Q = +460 mb (Stone, IAEA, INDC(NDS)-0833, 2021). A site's number counts its element's sites in the structure's order. None is given as a value, since a gradient at Ru didn't settle.", "The gradient at Ru1 didn't settle, since its Vzz of about −0.03 changes by 0.15 on a coarser mesh of k-points.", "At Ru2, Vzz = −2.01 along c and η = 0, so ¹⁰¹Ru has C_Q = 22.4 MHz and its highest NQR line at 6.72 MHz. A coarser mesh of k-points changes it by 7%.", "At Ru3, Vzz = +1.95 along c and η = 0, so ¹⁰¹Ru has C_Q = 21.7 MHz and its highest NQR line at 6.51 MHz. A coarser mesh of k-points changes it by 7%.", "By Löwdin's projections, Ru2's d orbitals hold 7.60 electrons, and dxy + dx²−y² − (dxz + dyz)/2 − dz² is +0.01, with z along the axis of Vzz; Ru3's d orbitals hold 7.58 electrons, and dxy + dx²−y² − (dxz + dyz)/2 − dz² is −0.01, with z along the axis of Vzz. These counts move charge from anions to cations, so they compare only between sites with like neighbours, and to about 0.03 electron. A positive imbalance makes Vzz more positive, but uneven p orbitals, which aren't counted, often outweigh it.", "Vzz at other sites: Y −0.02, Rh +0.02. Vzz at Y and Rh is unsure, since it changes much with the k-points.", "At another element's site that isn't called unsure, a coarser mesh of k-points may change the gradient by up to a quarter, or by 0.04 × 10²¹ V/m² where it is small."]}, "run_times": {"this_property": ["r²SCAN single point with electric field gradients (8 atoms, 2,592 k-points): 14 s on 16 vCPUs (AMD EPYC).", "r²SCAN single point with electric field gradients (8 atoms, 1,210 k-points): 28 s on 4 vCPUs (AMD EPYC).", "r²SCAN single point (8 atoms, 500 k-points): 15 s on 4 vCPUs (AMD EPYC).", "Together these used 6.6 vCPU-minutes."]}}